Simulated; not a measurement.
{"formula": "Ba2Ir2As2N", "space_group": "P-1", "property": "plasma frequency and Fermi velocity", "method": {"name": "r²SCAN", "program": "The DFT code and BoltzTraP2 26.3.1", "known_error": "In our tests on 28 metals, its plasma frequencies missed the measured ones by 13% in the median and were mostly too high, most of all in the magnets Fe and FeSn, at 1.7 and 2.6 times the measured."}, "notes": ["BoltzTraP2 interpolated the bands from 2004 irreducible k-points. The sums over the Fermi surface are at 300 K, without spin–orbit coupling. The plasma frequency is Drude's, unscreened. All electrons are taken to have one mean free path λ, which isn't calculated. Correlations that make electrons heavier are left out."], "structure": {"cell": {"a": 4.2, "b": 6.381, "c": 6.664, "alpha": 101.56, "beta": 107.45, "gamma": 104.16}, "sites": [["Ba", "2i", 0.2598, 0.8079, 0.677], ["Ir", "2i", 0.0463, 0.2744, 0.9327], ["As", "2i", 0.4756, 0.6236, 0.2287], ["N", "1a", 0, 0, 0]], "relaxed_in": "r²SCAN", "starting_structure": "a calculated one from the Alexandria database"}, "values": {"plasma_frequency_eV": 3.04, "rms_fermi_velocity_1e5_m_per_s": 4.4, "resistivity_times_mean_free_path_1e-16_ohm_m2": 25.2, "lowest_plasma_frequency_eV": 1.62, "highest_plasma_frequency_eV": 3.89, "resistivity_times_mean_free_path_along_best_axis_1e-16_ohm_m2": 16.5, "resistivity_times_mean_free_path_along_worst_axis_1e-16_ohm_m2": 82.9}, "ground_state": {"method": "r²SCAN", "program": "dft", "energy_above_hull_meV_per_atom": 74, "magnetic_order": "none"}, "notes_on_the_results": {"notes": ["The plasma frequency is 3.89 eV at 25° from [11−1], 3.16 at 6° from [1−10] and 1.62 at 17° from the normal to the ab plane, with a root mean square of 3.04. On their own k-mesh, these sums have 0.41 states per eV and atom at the Fermi level.", "The resistivity times λ is 16.5 × 10⁻¹⁶ Ω m² at 22° from [11−1], 21.4 at 5° from [1−10] and 82.9 at 16° from the normal to the ab plane, with a harmonic mean of 25.2."]}, "run_times": {"this_property": ["r²SCAN single point with band energies, 5 runs (7 atoms, 336 k-points): from 13 s (bands at 270 k-points) to 35 s (bands at 2,004 k-points) on 16 vCPUs (AMD EPYC), summing to 94 s.", "BoltzTraP2, band interpolation and Boltzmann transport, 3 runs (7 atoms, 5 bands): from 3 s (270 irreducible k-points) to 18 s (2,004 irreducible k-points) on 4 vCPUs (AMD EPYC), summing to 25 s.", "Together these used 27 vCPU-minutes."]}}